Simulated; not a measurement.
{"formula": "NaLi2CeBr6", "space_group": "R3", "property": "relaxed structure and formation energy", "method": {"name": "r²SCAN+U (U = 1 eV on Ce)", "program": "dft", "known_error": "On oxides and halides of Ce and uranium in our tests, it missed measured formation enthalpies by 0.04 eV per atom on average."}, "notes": ["A learned potential took the relaxation's first steps, and DFT finished it. No distortion of lower symmetry was looked for, except any that an order of spins or orbitals brings, so the crystal may be unstable against one.", "The hull is built from a list of measured and predicted phases of these elements, in the same method. Most of those were relaxed by a learned potential and then loosely by DFT, which in a few left the potential's cell as it was.", "The energies of the metals with a U, and of O₂, F₂ and Cl₂, each have a shift that is fitted to measured formation enthalpies.", "A label such as Li1 counts that element's sites, in the structure's order.", "The formation energy is relative to bcc Na, bcc Li, Ce's fitted energy and solid Br₂.", "Our list of phases has no other structure of this formula, so none was compared.", "The electrons with a U may settle in several states, and this is the lowest that a search found in this cell. The moment on Ce is the spin alone, without the orbital moment, which opposes the spin and is usually larger.", "In our tests on UO₂, CeO₂ and CeF₃, the gap in r²SCAN+U was about 1 to 3 eV too narrow (against the measured gaps in Chen and Kaltsoyannis, J. Phys. Chem. C 126, 11426, 2022; Lukens et al., Chemical Science, 2023; and Itoh et al., Journal of Luminescence, 2009).", "r²SCAN+U can choose the wrong magnetic order, or give one to a crystal that really has none."], "caution": "Some of these results are doubtful; see the notes after them.", "structure": {"cell": {"a": 7.148, "c": 19.485}, "sites": [["Na", "3a", 0, 0, 0], ["Li", "3a", 0, 0, 0.1994], ["Li", "3a", 0, 0, 0.7016], ["Ce", "3a", 0, 0, 0.5055], ["Br", "9b", 0.0335, 0.3417, 0.7703], ["Br", "9b", 0.0409, 0.7007, 0.2704]], "relaxed_in": "r²SCAN+U (U = 1 eV on Ce)", "before_relaxation": {"source": "a calculated one from the Alexandria database", "space_group": "R3", "cell": {"a": 7.201, "c": 19.648}, "sites": [["Na", "3a", 0, 0, 0], ["Li", "3a", 0, 0, 0.1994], ["Li", "3a", 0, 0, 0.702], ["Ce", "3a", 0, 0, 0.5069], ["Br", "9b", 0.0318, 0.3419, 0.7721], ["Br", "9b", 0.0453, 0.7033, 0.2715]]}}, "values": {"formation_energy_eV_per_atom": -1.929, "energy_above_hull_meV_per_atom": 28, "band_gap_eV": 2.14, "gap_is_direct": true, "least_direct_gap_eV": 2.14, "density_g_per_cm3": 3.79, "volume_Å3_per_atom": 28.74, "magnetic_order": "ferromagnetic", "kind_of_order_is_decided_in_this_method": false, "net_moment_μB_per_formula_unit": 1.0, "dimensions_of_bonding": 3, "is_polar": true, "nearest_neighbours_Å": {"Li–Br": 2.68, "Ce–Br": 2.92, "Na–Br": 2.92}, "neighbours": {"Na": "6 Br (3 at 2.92 and 3 at 3.01 Å) [NaBr₆ octahedron, angles 80 to 104°]", "Li1": "6 Br (3 at 2.68 and 3 at 2.91 Å) [LiBr₆ octahedron, angles 83 to 96°]", "Li2": "6 Br (3 at 2.69 and 3 at 2.93 Å) [LiBr₆ octahedron, angles 82 to 97°]", "Ce": "6 Br (3 at 2.92 and 3 at 2.93 Å) [CeBr₆ octahedron, angles 82 to 101°]", "Br1": "2 Li at 2.69 and 2.91 Å, 1 Ce at 2.92 Å and 1 Na at 3.01 Å", "Br2": "2 Li at 2.68 and 2.93 Å, 1 Na at 2.92 Å and 1 Ce at 2.93 Å"}, "shortest_distances_of_other_pairs_Å": {"Li–Ce": 3.82, "Na–Li": 3.89}, "lowest_mixture_of_other_formulas": [{"formula": "CeBr3", "space_group": "P6_3/m", "share_of_atoms": 0.4, "formation_energy_eV_per_atom": -2.246, "structure_is_from": "the Materials Project"}, {"formula": "LiBr", "space_group": "P6_3mc", "share_of_atoms": 0.4, "formation_energy_eV_per_atom": -1.743, "structure_is_from": "the Materials Project"}, {"formula": "NaBr", "space_group": "Fm-3m", "share_of_atoms": 0.2, "formation_energy_eV_per_atom": -1.807, "structure_is_from": "the Materials Project"}], "energy_above_that_mixture_meV_per_atom": 28}, "notes_on_the_results": {"notes": ["Through its 6 Br, Na shares a face with 1 Li, edges with 3 Li, and corners with 3 Li and 6 Ce. Through its 6 Br, Li1 shares a face with 1 Na, edges with 3 Ce, and corners with 3 Na and 6 Li (Li–Br–Li 138 to 140°). Through its 6 Br, Li2 shares a face with 1 Ce, edges with 3 Na, and corners with 6 Li (Li–Br–Li 138 to 140°) and 3 Ce. Through its 6 Br, Ce shares a face with 1 Li, edges with 3 Li, and corners with 6 Na and 3 Li.", "The LiBr in the mixture lies 7 meV per atom below its usual form, which is in space group Fm-3m (COD 9008664).", "The magnetic order is undecided, since the lowest states are too close to rank with confidence. The spins lie 7.1 Å or more apart and hardly couple, so they would be paramagnetic at all but the lowest temperatures.", "Occupations of the f shells' natural orbitals, out of 1 for each spin, with U = 1 eV on Ce: Ce, majority 1.00, 0.03 × 3, 0.01 × 3 and minority 0.02 × 3, 0.01 × 3, 0.00.", "The band gap is direct, at the zone-boundary point k = (0.5, 0, 0.5). Both edges of the gap belong to the majority spin. The valence bands are as high at the zone-boundary point k = (0, 0.5, 1), to within 0.01 eV. Here k is in the reciprocal axes of the conventional cell."]}, "run_times": {"relaxation_and_ground_state": ["The learned potential PET-MAD, first guess at the structure, which DFT may not use (10 atoms): 17 s on 4 vCPUs (AMD EPYC).", "r²SCAN+U single point, 7 runs: from 19 s (10 atoms, 25 k-points, spin-polarised, light settings) to 78 s (10 atoms, 50 k-points, spin-polarised) on 4 vCPUs (Intel Xeon), summing to 4.2 min.", "r²SCAN+U single point, 4 runs (spin-polarised): from 14 s (20 atoms, 16 k-points, light settings) to 48 s (10 atoms, 162 k-points) on 16 vCPUs (Intel Xeon), summing to 2.1 min.", "r²SCAN+U search for the lowest filling of the orbitals, 2 runs (10 atoms, 2×2×2 k-mesh, spin-polarised, light settings): 14 to 68 s each on 4 vCPUs (Intel Xeon).", "r²SCAN+U relaxation (10 atoms, 50 k-points, spin-polarised, 7 steps): 50 s on 16 vCPUs (Intel Xeon).", "r²SCAN+U single point with band energies, 2 runs (10 atoms, 162 k-points, spin-polarised): 37 s (bands at 42 k-points) and 56 s (bands at 22 k-points) on 16 vCPUs (Intel Xeon).", "Together these used 95 vCPU-minutes."]}}